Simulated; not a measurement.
{"formula": "PtAg2Ga8", "space_group": "C2/m", "property": "relaxed structure and formation energy", "method": {"name": "r²SCAN", "program": "dft", "known_error": "On alloys and other crystals with few anions or none in our tests, it missed measured formation enthalpies by 0.05 eV per atom and volumes by 1.5% on average. Its competing phases and elements may have used any of our builds. Put on one zero, their energies agreed within 0.13 meV per atom in nine of ten, but about one magnetic run in fifty ended in another state."}, "notes": ["The values with spin–orbit coupling rest on a further run, with no atom moved. All the others leave it out.", "The hull is built from a list of measured and predicted phases of these elements, in the same method. Most of those were relaxed by a learned potential and then loosely by DFT, which in a few left the potential's cell as it was.", "In our tests the cohesive energies of 22 transition metals missed by 0.4 eV per atom on average, and a compound carries its elements' errors in proportion.", "The states at the Fermi level are averaged over about 0.1 eV.", "A label such as Ga1 counts that element's sites, in the structure's order.", "The formation energy is relative to fcc Pt, fcc Ag and α-Ga.", "Our list of phases has no other structure of this formula, so none was compared."], "structure": {"cell": {"a": 17.028, "b": 4.353, "c": 5.329, "beta": 95.12}, "sites": [["Pt", "2a", 0, 0, 0], ["Ag", "4i", 0.3227, 0, 0.4492], ["Ga", "4i", 0.1316, 0, 0.8033], ["Ga", "4i", 0.122, 0, 0.3081], ["Ga", "4i", 0.2926, 0, 0.9303], ["Ga", "4i", 0.5055, 0, 0.7359]], "relaxed_in": "r²SCAN", "before_relaxation": {"source": "a calculated one from the Alexandria database", "space_group": "C2/m", "cell": {"a": 16.842, "b": 4.436, "c": 5.496, "beta": 99.02}, "sites": [["Pt", "2a", 0, 0, 0], ["Ag", "4i", 0.3128, 0, 0.4216], ["Ga", "4i", 0.1239, 0, 0.7866], ["Ga", "4i", 0.1332, 0, 0.3046], ["Ga", "4i", 0.2912, 0, 0.9101], ["Ga", "4i", 0.4978, 0, 0.734]]}}, "values": {"formation_energy_eV_per_atom": -0.108, "energy_above_hull_meV_per_atom": 71, "cohesive_energy_eV_per_atom": 3.21, "band_gap_eV": 0.0, "states_at_fermi_level_per_eV_per_atom": 0.28, "unenhanced_sommerfeld_coefficient_mJ_per_K2_per_mol_of_atoms": 0.67, "density_g_per_cm3": 8.18, "volume_Å3_per_atom": 17.88, "magnetic_order": "none", "formation_energy_with_spin_orbit_eV_per_atom": -0.106, "band_gap_with_spin_orbit_eV": 0.0, "states_at_fermi_level_with_spin_orbit_per_eV_per_atom": 0.28, "dimensions_of_bonding": 3, "is_polar": false, "nearest_neighbours_Å": {"Ga–Ga": 2.5, "Pt–Ga": 2.53, "Ag–Ga": 2.66}, "neighbours": {"Pt": "8 Ga (2 at 2.53, 2 at 2.56 and 4 at 2.60 Å) [cube]", "Ag": "11 Ga (6 at 2.66 to 2.77 and 5 at 3.17 to 3.46 Å) and 2 Ag at 3.38 Å", "Ga1": "1 Pt at 2.56 Å, 7 Ga at 2.63 to 3.06 Å and 2 Ag at 2.71 Å", "Ga2": "1 Pt at 2.53 Å, 6 Ga at 2.63 to 3.07 Å and 3 Ag (2 at 2.66 and 1 at 3.43 Å)", "Ga3": "2 Ag at 2.66 and 2.77 Å and 7 Ga at 2.75 to 2.97 Å", "Ga4": "6 Ga (1 at 2.50 and 5 at 2.84 to 3.07 Å), 2 Pt at 2.60 Å and 2 Ag at 3.17 and 3.34 Å"}, "lowest_mixture_of_other_formulas": [{"formula": "PtGa5", "space_group": "P2_1/m", "share_of_atoms": 0.545, "formation_energy_eV_per_atom": -0.323, "structure_is_from": "the Materials Project"}, {"formula": "Ag3Ga", "space_group": "R3", "share_of_atoms": 0.242, "formation_energy_eV_per_atom": -0.014, "structure_is_by_analogy": true}, {"formula": "Ga", "share_of_atoms": 0.212}], "energy_above_that_mixture_meV_per_atom": 71}, "notes_on_the_results": {"notes": ["DFT reaches this structure both by itself and after a learned potential has taken the relaxation's first steps. No distortion of lower symmetry was looked for, except any that an order of spins or orbitals brings, so the crystal may be unstable against one.", "No moments survive from a start with parallel spins."]}, "run_times": {"relaxation_and_ground_state": ["The learned potential PET-MAD, first guess at the structure, which DFT may not use (11 atoms): 11 s on 4 vCPUs (Intel Xeon).", "r²SCAN single point, 3 runs (11 atoms): from 11 s (48 k-points, spin-polarised) to 14 s (196 k-points, light settings) on 4 vCPUs (AMD EPYC), summing to 36 s.", "r²SCAN single point, 2 runs (11 atoms): 11 s (196 k-points, spin-polarised, light settings) and 13 s (480 k-points) on 16 vCPUs (AMD EPYC).", "r²SCAN relaxation, 4 runs (11 atoms): from 10 s (100 k-points, 6 steps) to 26 s (480 k-points, 7 steps) on 16 vCPUs (AMD EPYC), summing to 82 s.", "r²SCAN single point with band energies (11 atoms, 240 k-points, bands at 311 k-points): 19 s on 16 vCPUs (AMD EPYC).", "r²SCAN single point with density of states (11 atoms, 120 k-points, 960-point k-mesh for the density of states): 17 s on 16 vCPUs (AMD EPYC).", "r²SCAN+SOC single point with density of states (11 atoms, 120 k-points, 960-point k-mesh for the density of states): 56 s on 16 vCPUs (AMD EPYC).", "Together these used 56 vCPU-minutes."]}}